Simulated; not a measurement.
{"formula": "CuVO3", "space_group": "R-3", "property": "a calculation that gave no result", "of": {"calculation": "a search for hops corrected in HSE06", "settings": {"ion": "Cu", "by": "interstitial", "directions": 1}}, "method": {"name": "a search for hops corrected in HSE06, for the crystal as relaxed in r²SCAN", "program": "dft"}, "notes": ["The remaining notes are on the crystal's structure and ground state.", "r²SCAN puts Cu's and Ag's filled d levels too high, so such a compound's gap is typically 0.8 to 1.5 eV too narrow, and can close."], "caution": "Some of these results are doubtful; see the notes after them.", "structure": {"cell": {"a": 4.929, "c": 14.059}, "sites": [["Cu", "6c", 0, 0, 0.1415], ["V", "6c", 0, 0, 0.3552], ["O", "18f", 0.0078, 0.37, 0.9237]], "relaxed_in": "r²SCAN", "starting_structure": "a calculated one from the Materials Project"}, "ground_state": {"method": "r²SCAN", "program": "dft", "energy_above_hull_meV_per_atom": 0, "magnetic_order": "none"}, "notes_on_the_results": {"notes": ["No barrier is given for interstitial Cu, since HSE06's saddle wasn't reached in 10 steps. The search ran in the learned potential PET-MAD, in a supercell of 80 atoms that repeats every 9.9 Å, with the crystal's lattice held. The interstitial is made by adding Cu⁺, against a uniform background charge. The lattice is r²SCAN's, and HSE06's own could give another barrier. As the potential relaxes it in this supercell, without DFT, the interstitial can rest in several forms. Form A is at (0.00, 0.00, 0.00), with 6 O at 2.07 to 2.17 Å and 6 V at 2.84 to 2.99 Å. Form B, which is 0.16 eV higher, is at (0.11, 0.64, 0.18), with 3 O at 1.83 to 1.95 Å and 2 V at 2.41 to 2.57 Å. Form C, which is 0.18 eV higher, is a pair of Cu atoms 2.32 Å apart that share one Cu site. In HSE06, form C is the lowest, and form A is 0.01 eV higher. Energies are counted from the interstitial's lowest form, and the potential's values, in the same supercell, are in brackets. Those, and the lengths of the hops, come from structures that the potential relaxed and DFT didn't. The interstitial's hops calculated in HSE06 are one from form C to form C, in which 3 atoms move together, by 1.46, 1.46 and 1.27 Å, with its saddle at 0.01 eV (0.24); one from form C to form C, in which 3 atoms move together, by 1.46, 1.21 and 0.90 Å, at 0.17 eV (0.21). DFT's steps broke off before they had settled the saddle at 0.17 eV, so that energy is only the last step's, and is no result. The potential's own energies, on structures that it relaxed and DFT didn't, give 0.20 eV in this supercell. DFT has no energy for the saddle that limits the path, and each figure that it has comes from a run that broke down, so it is no result. In the supercell the potential has 0.24 eV for the saddle that limits its own easiest path, and on the same structures, with no atom moved, a second potential, PET-OMat, has 0.62 eV.", "In hindsight, the atoms don't move in step in the hop whose moves are 1.46, 1.21 and 0.90 Å, though they're said to move together. At the top of its path, at least one of them has under a third of the fastest one's pace, for the length of its move."]}, "run_times": {"this_calculation": ["HSE06 single point (10 atoms, 98 k-points): 11 s on 16 vCPUs (AMD EPYC).", "HSE06 single point, 22 runs (81 atoms, 9 k-points, charged cell): 84 s to 2.0 min each on 32 vCPUs (AMD EPYC), summing to 36 min.", "r²SCAN single point (10 atoms, 98 k-points): 5 s on 4 vCPUs (AMD EPYC).", "r²SCAN single point, 8 runs (81 atoms, 9 k-points, charged cell): 18 to 31 s each on 16 vCPUs (AMD EPYC), summing to 3.4 min.", "The learned potential PET-MAD, relaxations and nudged elastic bands for an interstitial's hops (81 atoms, at least 24 paths, minima and saddles relaxed again with 321 atoms): 61 min on 16 vCPUs (AMD EPYC).", "The learned potential PET-MAD, finite-difference Hessian to precondition DFT's steps, 4 runs (81 atoms): 1.8 to 2.0 min each on 4 vCPUs (AMD EPYC), summing to 7.5 min.", "Together these used 37 vCPU-hours."]}}